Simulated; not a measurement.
{"formula": "GaC5NH5I3", "space_group": "P-1", "property": "band gap", "method": {"name": "HSE06, without phonons or spin–orbit coupling, but for the values that name the coupling", "program": "dft", "known_error": ""}, "notes": ["HSE06's band edges were sought on its k-mesh, at points where the ground state's bands lie at or near their edges, and where its own levels pointed to a narrower gap. So a place that symmetry doesn't fix is usually taken from those bands, and is only rough.", "The change that spin–orbit coupling makes to the gap is from HSE06 made self-consistent with it.", "Coordinates of k are in the reciprocal axes of the conventional cell."], "structure": {"cell": {"a": 7.166, "b": 8.897, "c": 9.736, "alpha": 74.27, "beta": 79.43, "gamma": 67.91}, "sites": [["N", "2i", 0.2118, 0.4282, 0.2705], ["H", "2i", 0.0646, 0.3689, 0.1395], ["H", "2i", 0.2902, 0.0733, 0.1748], ["H", "2i", 0.3708, 0.4685, 0.4058], ["H", "2i", 0.3893, 0.8232, 0.5487], ["H", "2i", 0.4286, 0.0255, 0.6671], ["Ga", "2i", 0.0389, 0.6685, 0.2164], ["C", "2i", 0.1879, 0.3205, 0.2073], ["C", "2i", 0.3134, 0.1561, 0.2283], ["C", "2i", 0.36, 0.3764, 0.3571], ["C", "2i", 0.4683, 0.1021, 0.3166], ["C", "2i", 0.4914, 0.2138, 0.3821], ["I", "2i", 0.0503, 0.8071, 0.4092], ["I", "2i", 0.2066, 0.765, 0.9745], ["I", "2i", 0.3128, 0.3293, 0.7944]], "relaxed_in": "r²SCAN+rVV10", "starting_structure": "a measured one from the Crystallography Open Database"}, "values": {"band_gap_eV": 3.87, "gap_type": "direct", "valence_top_at": "near k = (0.27, 0.28, 0.5)", "conduction_bottom_at": "near k = (0.27, 0.28, 0.5)", "least_direct_gap_eV": 3.87, "band_gap_with_spin_orbit_eV": 3.66, "gap_type_with_spin_orbit": "indirect, but nearly direct", "least_direct_gap_with_spin_orbit_eV": 3.68}, "ground_state": {"method": "r²SCAN+rVV10", "program": "dft", "energy_above_hull_meV_per_atom": 135, "band_gap_eV": 3.1, "band_gap_with_spin_orbit_eV": 2.92, "magnetic_order": "none"}, "notes_on_the_results": {"notes": ["The valence bands are as high at a point near k = (0.16, 0.21, 0.12), to within 0.01 eV."]}, "run_times": {"this_property": ["HSE06 single point with band energies, 2 runs (30 atoms): 44 s (12 k-points, bands at 8 k-points) and 69 s (8 k-points, bands at 4 k-points) on 16 vCPUs (Intel Xeon).", "HSE06+SOC single point with band energies (30 atoms, 8 k-points, bands at 4 k-points): 4.0 min on 32 vCPUs (Intel Xeon).", "Together these used 2.7 vCPU-hours."]}}